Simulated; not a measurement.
{"formula": "CaSn3S4", "space_group": "Pm", "property": "spontaneous polarisation and its reversal", "method": {"name": "r²SCAN+rVV10, with a search for a non-polar structure from which the Berry phase could be followed, at 0 K", "program": "The DFT code, with our own scripts for that search", "known_error": "In our tests on eight crystals a second program repeated the reference's energy within about 4 meV per atom, but those references all had sound paths to their crystals, and lay less than 200 meV per atom above them."}, "notes": ["The reference was relaxed with its symmetry held, and is given with its own axes, origin and order of sites.", "The search went on to far references, which take a large shear, or a shift of over 1.2 Å for some atom or 0.56 Å as a root mean square.", "References were sought only in the crystal's primitive cell. An antipolar order that needs a larger cell wasn't tried, and could lie far lower, even below the crystal.", "The values leave out spin–orbit coupling."], "caution": "The crystal's structure or ground state is in some doubt; see the notes after the results.", "structure": {"cell": {"a": 4.204, "b": 4.015, "c": 11.444, "beta": 95.91}, "sites": [["Ca", "1a", 0, 0, 0], ["Sn", "1a", 0.1316, 0, 0.5137], ["Sn", "1b", 0.4754, 0.5, 0.745], ["Sn", "1b", 0.6082, 0.5, 0.2507], ["S", "1a", 0.1772, 0, 0.2558], ["S", "1a", 0.8878, 0, 0.7561], ["S", "1b", 0.4915, 0.5, 0.9761], ["S", "1b", 0.7225, 0.5, 0.4786]], "relaxed_in": "r²SCAN+rVV10", "starting_structure": "a calculated one from the Open Quantum Materials Database"}, "values": {"spontaneous_polarisation_μC_per_cm2": null, "switching_barrier_upper_bound_meV_per_atom": null, "polar_well_depth_upper_bound_meV_per_atom": 22.9, "ideal_switching_field_upper_bound_MV_per_cm": null, "reference_energy_above_the_crystal_meV_per_atom": 22.9, "reference_structure": {"space_group": "P2/m", "cell": {"a": 4.082, "b": 4.072, "c": 11.552, "beta": 90.04}, "sites": [["Ca", "1a", 0, 0, 0], ["Sn", "1c", 0, 0, 0.5], ["Sn", "2n", 0.4948, 0.5, 0.2483], ["S", "1e", 0.5, 0.5, 0], ["S", "1h", 0.5, 0.5, 0.5], ["S", "2m", 0.0209, 0, 0.2456]]}}, "ground_state": {"method": "r²SCAN+rVV10", "program": "dft", "energy_above_hull_meV_per_atom": 56, "magnetic_order": "none"}, "notes_on_the_results": {"notes": ["No polarisation or barrier is given. The reference is a non-polar structure halfway to the reversed crystal, but it has no gap, or one under 0.15 eV, in r²SCAN+rVV10 (whose gaps are usually too narrow). Each atom is taken straight to a nearby place of its kind in the reversed copy, so routes on which a group turns far, and most on which layers slide, aren't tried.", "A far one, in space group C2/m, lies 348 meV per atom above the crystal. It gives no polarisation, since it has no gap, or one under 0.15 eV, in r²SCAN+rVV10 (whose gaps are usually too narrow).", "The remaining notes are on the crystal's structure and ground state.", "At its size, the gap in r²SCAN+rVV10 is typically 20 to 40% too narrow, by our tests, and can be under half the real one."]}, "run_times": {"this_property": ["r²SCAN+rVV10 relaxation, 6 runs (8 atoms): from 6 s (100 k-points, 2 steps) to 40 s (480 k-points, 7 steps) on 16 vCPUs (AMD EPYC), summing to 2.2 min.", "r²SCAN+rVV10 single point with band energies, 2 runs (8 atoms, 120 k-points): 10 s (bands at 196 k-points) and 25 s (bands at 1,047 k-points) on 16 vCPUs (AMD EPYC).", "r²SCAN+rVV10 single point with band energies, 2 runs (8 atoms, 120 k-points): 14 s (bands at 20 k-points) and 15 s (bands at 39 k-points) on 4 vCPUs (AMD EPYC).", "Together these used 46 vCPU-minutes."]}}